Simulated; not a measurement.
{"series": "Capture at the levels of O_N–v_N in β-Si₃N₄", "what_changes": "the charge", "about": "These values are gathered from the members' own records, and the series may have further members that aren't given here. A pair of members is compared in the methods that have both. The methods disagree on it if two put it in opposite orders, each by more than any stated margin, and it's otherwise too close to tell if one is within that margin. Signs are counted likewise. A percentage is null where the mean size is within the margin. Agreement between methods doesn't show that they're right.", "quantities": [{"quantity": "the level above the valence band, in eV", "methods_and_checks": ["DFT, in supercells of 120 to 224 sites, with the screened hybrid HSE06, r²SCAN with 1/ε∞ of exact exchange (DD-r²SCAN), the middle-range hybrid HISS and plain r²SCAN. Each has its own band edges and its own curves, along the line between the two charges' minima. A small v is a vacancy. HSE06's levels passed their lab check, missing 55 measured ones, mostly in Si, Ge and GaN, by 0.13 eV on average (10% of the gap), while HISS's and r²SCAN's failed it. HSE06's differences within a host missed by 0.14 eV, nearly their own mean size, its only three in oxides were about 0.4 eV too shallow, and no gate oxide or silicon nitride was checked."], "members": [{"member": "(+1/0)", "note": "It lies on site 1 of N's 2 kinds (3 Si at a mean 1.73 Å in the crystal) and site 2 of N's 2 kinds (3 Si at a mean 1.74 Å in the crystal). +1 is never the stable charge.", "HSE06": 1.7, "HISS": 2.18, "r²SCAN": 1.18}, {"member": "(-1/-2)", "note": "It lies on site 1 of N's 2 kinds (3 Si at a mean 1.73 Å in the crystal) and site 2 of N's 2 kinds (3 Si at a mean 1.74 Å in the crystal).", "HSE06": 4.2, "DD-r²SCAN": 4.88, "HISS": 4.86, "r²SCAN": 3.61}, {"member": "(-2/-3)", "note": "It lies on site 1 of N's 2 kinds (3 Si at a mean 1.73 Å in the crystal) and site 2 of N's 2 kinds (3 Si at a mean 1.74 Å in the crystal).", "HSE06": 5.12, "DD-r²SCAN": 5.62, "HISS": 5.71, "r²SCAN": 4.4}]}, {"quantity": "the mean of the two charges' relaxation energies, in eV", "methods_and_checks": ["DFT, in supercells of 120 to 224 sites, with the screened hybrid HSE06, r²SCAN with 1/ε∞ of exact exchange (DD-r²SCAN), the middle-range hybrid HISS and plain r²SCAN. Each has its own band edges and its own curves, along the line between the two charges' minima. A small v is a vacancy. These missed their lab check: 20 in HSE06, mostly in GaN, were too large by 0.17 eV on average (53% of their mean), as an offset and not a factor, though changes within a host were good to 28%."], "members": [{"member": "(+1/0)", "note": "It lies on site 1 of N's 2 kinds (3 Si at a mean 1.73 Å in the crystal) and site 2 of N's 2 kinds (3 Si at a mean 1.74 Å in the crystal). +1 is never the stable charge.", "HSE06": 1.05, "DD-r²SCAN": 1.11, "HISS": 1.15}, {"member": "(-1/-2)", "note": "It lies on site 1 of N's 2 kinds (3 Si at a mean 1.73 Å in the crystal) and site 2 of N's 2 kinds (3 Si at a mean 1.74 Å in the crystal).", "HSE06": 0.94, "DD-r²SCAN": 0.95, "HISS": 0.96, "r²SCAN": 0.91}, {"member": "(-2/-3)", "note": "It lies on site 1 of N's 2 kinds (3 Si at a mean 1.73 Å in the crystal) and site 2 of N's 2 kinds (3 Si at a mean 1.74 Å in the crystal).", "HSE06": 1.01, "DD-r²SCAN": 1.03, "HISS": 1.04, "r²SCAN": 0.98}]}, {"quantity": "the classical barrier to capturing an electron, in eV, where the level is in the gap and the curves give one under 2.5", "methods_and_checks": ["DFT, in supercells of 120 to 224 sites, with the screened hybrid HSE06, r²SCAN with 1/ε∞ of exact exchange (DD-r²SCAN), the middle-range hybrid HISS and plain r²SCAN. Each has its own band edges and its own curves, along the line between the two charges' minima. A small v is a vacancy. These missed their lab check: half of 16 in HSE06 were 0.12 to 2.3 eV where the measured activation energy is under 0.09, so a high one doesn't show that the real capture is slow."], "members": [{"member": "(+1/0)", "note": "It lies on site 1 of N's 2 kinds (3 Si at a mean 1.73 Å in the crystal) and site 2 of N's 2 kinds (3 Si at a mean 1.74 Å in the crystal). +1 is never the stable charge. HSE06's and HISS's rest on an extended curve."}, {"member": "(-1/-2)", "note": "It lies on site 1 of N's 2 kinds (3 Si at a mean 1.73 Å in the crystal) and site 2 of N's 2 kinds (3 Si at a mean 1.74 Å in the crystal). HSE06's, DD-r²SCAN's and HISS's rest on an extended curve."}, {"member": "(-2/-3)", "note": "It lies on site 1 of N's 2 kinds (3 Si at a mean 1.73 Å in the crystal) and site 2 of N's 2 kinds (3 Si at a mean 1.74 Å in the crystal).", "HSE06": 0.03, "DD-r²SCAN": 0.03, "HISS": 0.0, "r²SCAN": 0.04}]}, {"quantity": "the classical barrier to capturing a hole, in eV, where the level is in the gap and the curves give one under 2.5", "methods_and_checks": ["DFT, in supercells of 120 to 224 sites, with the screened hybrid HSE06, r²SCAN with 1/ε∞ of exact exchange (DD-r²SCAN), the middle-range hybrid HISS and plain r²SCAN. Each has its own band edges and its own curves, along the line between the two charges' minima. A small v is a vacancy. These missed their lab check: half of 16 in HSE06 were 0.12 to 2.3 eV where the measured activation energy is under 0.09, so a high one doesn't show that the real capture is slow."], "members": [{"member": "(+1/0)", "note": "It lies on site 1 of N's 2 kinds (3 Si at a mean 1.73 Å in the crystal) and site 2 of N's 2 kinds (3 Si at a mean 1.74 Å in the crystal). +1 is never the stable charge. r²SCAN's rests on an extended curve.", "r²SCAN": 0.02}, {"member": "(-1/-2)", "note": "It lies on site 1 of N's 2 kinds (3 Si at a mean 1.73 Å in the crystal) and site 2 of N's 2 kinds (3 Si at a mean 1.74 Å in the crystal). HSE06's and r²SCAN's rest on an extended curve."}, {"member": "(-2/-3)", "note": "It lies on site 1 of N's 2 kinds (3 Si at a mean 1.73 Å in the crystal) and site 2 of N's 2 kinds (3 Si at a mean 1.74 Å in the crystal). HSE06's is over 2.5."}]}]}